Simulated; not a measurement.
{"formula": "Na2Li2P2S6", "space_group": "C2/m", "property": "effective masses", "method": {"name": "r²SCAN without spin–orbit coupling or phonons, as the bare bands' conductivity masses, averaged over each edge's carriers at 300 K", "program": "The DFT code and BoltzTraP2 26.3.1", "known_error": "In our tests against HSE06 with spin–orbit coupling, r²SCAN's mean masses were 8% off for the electrons of 12 semiconductors and 13% off for the holes of nine, which were mostly too light."}, "notes": ["A carrier's mass is the harmonic mean over directions.", "The distance to the next band is the least at one k-point, among the states within 0.1 eV of the edge.", "Coordinates of k are in the reciprocal axes of the conventional cell.", "The remaining notes are on the crystal's structure and ground state.", "The gap in r²SCAN is typically 20 to 30% too narrow, by our tests."], "values": {"electron_mass_mₑ": 0.54, "electron_masses_by_direction_mₑ": {"at 19° from the normal to the ab plane": 0.36, "along b": 0.42, "at 19° from a": 2.2}, "electron_density_of_states_mass_mₑ": 0.65, "effective_density_of_conduction_states_at_300_K_per_cm3": 1.3e+19, "conduction_bottom_at": "zone-boundary point k = (0, 0, 0.5)", "distance_to_the_next_conduction_band_eV": 0.92, "hole_mass_mₑ": 1.7, "hole_masses_by_direction_mₑ": {"along b": 0.86, "at 10° from [101]": 2.4, "at 14° from [10−1]": 5.1}, "hole_density_of_states_mass_mₑ": 2.1, "effective_density_of_valence_states_at_300_K_per_cm3": 7.9e+19, "valence_top_at": "zone-boundary point k = (0, 1, 0)", "distance_to_the_next_valence_band_eV": 0.25}, "structure": {"cell": {"a": 6.632, "b": 11.234, "c": 7.082, "beta": 105.43}, "sites": [["Na", "4g", 0, 0.1644, 0], ["Li", "4h", 0, 0.3469, 0.5], ["P", "4i", 0.4487, 0, 0.8345], ["S", "4i", 0.2856, 0, 0.258], ["S", "8j", 0.2162, 0.3486, 0.2485]], "relaxed_in": "r²SCAN", "starting_structure": "a calculated one, made by putting other elements into a structure from the Materials Project or the Crystallography Open Database and relaxing it with the learned potential PET-OMat"}, "ground_state": {"method": "r²SCAN", "program": "dft", "energy_above_hull_meV_per_atom": 18, "magnetic_order": "none"}, "run_times": {"this_property": ["r²SCAN single point with band energies (12 atoms, 36 k-points, bands at 64 k-points): 8 s on 4 vCPUs (AMD EPYC).", "r²SCAN single point with band energies, 5 runs (12 atoms, 36 k-points): from 5 s (bands at 152 k-points) to 10 s (bands at 320 k-points) on 16 vCPUs (Intel Xeon), summing to 41 s.", "BoltzTraP2, band interpolation and Boltzmann transport (12 atoms, 4 bands, 733 irreducible k-points): 20 s on 4 vCPUs (AMD EPYC).", "Together these used 13 vCPU-minutes."]}}